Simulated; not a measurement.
{"formula": "Pt3Sn4", "space_group": "C2/m", "property": "optical response and colour of a metal", "method": {"name": "r²SCAN", "program": "our DFT code", "known_error": "In our tests on 21 metals, its reflectance near 633 nm missed the measured one by 4 percentage points in the median, but by 19 to 28 in copper, TiN and AuAl₂, and in an earlier test by 38 in VN."}, "notes": ["The spectrum is that of independent particles, without local fields or spin–orbit coupling. The free electrons' damping isn't calculated, but taken as 0.1 eV. The transitions between bands are smeared by 0.1 eV, and their lifetimes, which would smooth peaks and dips, are left out.", "A reflectance is a flat surface's at normal incidence, and the colour is that of its mirror reflection in daylight. They and ε are means over polarisations. The film is free-standing and has that mean ε, and the sunlight is AM1.5G. The sphere is far smaller than the wavelength, and a value for a range is a mean over photon energy.", "The lowest plasmon is taken as the first energy at which ε₁ rises through zero with an ε₂ under 2, or under 5 if that zero is sharp. The strongest peak of energy loss can lie far higher. Over 8 eV ε₁ often grazes zero, so the plasmon can be many eV wide, and another zero could have counted. Its energy hasn't been tested against measurement."], "caution": "The crystal's structure or ground state is in some doubt; see the notes after the results.", "values": {"unscreened_plasma_energy_of_free_electrons_eV": 4.81, "least_unscreened_plasma_energy_over_polarisations_eV": 3.26, "polarisation_of_plasmon_and_onset": "in the direction in which the crystal conducts best", "lowest_plasmon_eV": 15.0, "interband_onset_eV": null, "reflectance_percent": {"450 nm": 57, "550 nm": 56, "633 nm": 57, "650 nm": 58}, "permittivity_at_633_nm": {"ε1": -0.43, "ε2": 25}, "interband_ε2": {"0.5 eV": 35, "0.75 eV": 42, "1 eV": 34, "1.25 eV": 28, "1.5 eV": 25, "2 eV": 24, "3 eV": 16, "5 eV": 8.9}, "plasmonic_quality_−ε1/ε2_at_633_nm": 0.02, "colour_CIELAB": {"L*": 80, "a*": 1, "b*": 0, "C*": 1}, "sunlight_absorbed_by_an_opaque_piece_percent": 40, "daylight_through_a_10_nm_film_percent": 19, "width_of_hyperbolic_range_eV": 0.0, "absorption_of_a_small_sphere_in_water_um2_per_um3": {"400 to 700 nm": 13, "700 to 1350 nm": 4.7}, "mean_interband_ε2_from_800_to_2500_nm": 33}, "structure": {"cell": {"a": 12.731, "b": 4.206, "c": 5.666, "beta": 105.18}, "sites": [["Pt", "2a", 0, 0, 0], ["Pt", "4i", 0.2293, 0, 0.3191], ["Sn", "4i", 0.1716, 0, 0.82], ["Sn", "4i", 0.4297, 0, 0.6759]], "relaxed_in": "r²SCAN", "starting_structure": "a calculated one from the Alexandria database"}, "ground_state": {"method": "r²SCAN", "program": "our DFT code", "energy_above_hull_meV_per_atom": 69, "magnetic_order": "none"}, "repeats": [{"of": "a metal's optical spectrum", "report": ["Where the record gives no value, any figure that this repeat has for it isn't a value either.", "Optical spectrum by independent particles, in VASP with r²SCAN, on the structure that r²SCAN relaxed in our DFT code, without local fields or spin–orbit coupling. It takes from our DFT code what the highest bands add to ε₁. The free electrons' damping isn't calculated, but taken as 0.1 eV. VASP smears the transitions by 0.25 eV, against 0.1 in our DFT code, so more of the lowest ones' absorption can show at 0.5 eV. VASP's usual k-meshes left some of the spectrum's values unsettled, so they are all from a denser run.", "The free electrons' plasma energy is 4.81 eV (5.7 along b, 5.1 at 33° from c and 3.4 at 48° from a). The plasmon is given for light polarised in the direction in which the crystal conducts best. With the other transitions, the lowest plasmon lies at 14.74 eV, where that polarisation's ε₁ rises through zero and ε₂, with the free electrons' part, is 1.2.", "The transitions between bands give a mean ε₂ of 40 at 0.5 eV, 35 at 1 eV, 24 at 2 eV, 16 at 3 eV and 8.7 at 5 eV. For light polarised in the direction in which the crystal conducts best, their ε₂ is already over 1 at 0.3 eV, the lowest energy that is looked at, so no onset is given. A clear window, in which it stays under 1 just above the plasmon, is looked for only where the plasmon lies under 5 eV.", "At 633 nm (1.96 eV) the mean ε is −0.12 + 25i, so that −ε₁/ε₂ is 0.00, and a flat surface reflects 57%, as a mean over polarisations. By axis, ε is −3.7 + 28i at 15° from c, −1.5 + 20i along b and 4.9 + 28i at 30° from a. With the polarisation, the reflectance runs from 55 to 61%, a contrast of 6 points.", "It reflects 56% at 450 nm, 57% at 550 nm and 58% at 650 nm. In daylight that is a lightness L* of 80, with a* = 1 (red is positive and green negative) and b* = 0 (yellow is positive and blue negative), for a chroma of 1.", "An opaque piece absorbs 40% of sunlight (AM1.5G), and a free film 10 nm thick, with its ε averaged over directions, would pass 19% of daylight.", "A sphere of it in water, far smaller than the wavelength, has a cross-section for absorption, in μm² for each μm³, of 13 from 400 to 700 nm and 4.7 from 700 to 1350 nm, as means over photon energy. It has no strong, clear peak between 0.5 and 5 eV, but rises to 61 by 5 eV. The sphere's plasmon needs ε₁ near −3.5 and a small ε₂.", "From 800 to 2500 nm the transitions between bands give a mean ε₂ of 33. Within that range their ε₂ is 40 at 0.5 eV, 39 at 0.75 eV, 35 at 1 eV, 29 at 1.25 eV and 26 at 1.5 eV.", "From 0.49 eV to 2.34 eV, ε₁ is negative for one polarisation and positive for another. But to count as hyperbolic it has to be larger in size than ε₂ in both, and no such range is 0.05 eV wide. Within that stretch it comes nearest at 1.30 eV, where ε is −11 + 27i along b and 12 + 30i at 48° from a.", "These values are from the mean of the spectra on several k-meshes, whose plasma energies are 4.7, 4.8 and 4.9 eV. The scatter of the plasma energy between VASP's k-meshes moves the following too much for them to count, so they are set aside: plasmonic quality −ε₁/ε₂ at 633 nm, 0.00."]}], "notes_on_the_results": {"notes": ["The free electrons' plasma energy is 4.81 eV (5.8 along b, 5.1 at 32° from c and 3.3 at 47° from a). The plasmon is given for light polarised in the direction in which the crystal conducts best. That polarisation's ε₁ first rises through zero at 4.06 eV, but with an ε₂ of 9.6 that is too damped to count as a plasmon. The lowest zero that is sharp, or has little loss, is the plasmon at 15.00 eV.", "Up to 8 eV, the mean ε₂ of the transitions between bands has a local peak of 42 at 0.8 eV. For light polarised in the direction in which the crystal conducts best, the ε₂ of the transitions between bands is already over 1 at 0.3 eV, the lowest energy that is looked at, so no onset is given. A clear window, in which it stays under 1 just above the plasmon, is looked for only where the plasmon lies under 5 eV.", "At 633 nm, by axis, ε is −4.8 + 27i at 17° from c, −1.4 + 19i along b and 4.8 + 27i at 32° from a. Depending on the polarisation, the reflectance runs from 54 to 62%, a contrast of 7 points by the unrounded values.", "The absorption of a small sphere of it in water has no strong, clear peak between 0.5 and 5 eV, but rises to 60 μm² per μm³ by 5 eV. The sphere's plasmon needs ε₁ near −3.5 and a small ε₂.", "From 0.48 eV to 2.35 eV, ε₁ is negative for one polarisation and positive for another, and that is the widest of several such stretches. But to count as hyperbolic it has to be larger in size than ε₂ in both, and no such range is 0.05 eV wide. Within that stretch it comes nearest at 0.68 eV, where ε is −38 + 46i along b and 19 + 39i at 51° from a.", "The remaining notes are on the crystal's structure and ground state.", "Another structure of this formula, one from Alexandria in space group R-3m, lies 54 meV per atom below the crystal."]}, "run_times": {"this_property": ["Our DFT code, r²SCAN single point with independent-particle optics (7 atoms, 420 k-points, 210-point k-mesh for the optics, 114 bands, k·p interpolation between the k-points): 1.8 min on 4 vCPUs (AMD EPYC)."]}}